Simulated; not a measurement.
{"formula": "K2Cu3Zn(PO4)3F", "space_group": "P2_1/m", "property": "surface energy and band edges", "of": {"face": "(0 2 1)", "terminations": ["K, with O at 0.13 Å, Cu at 0.29 Å, half a plane of K2F2 at 0.76 Å, O at 1.00 Å and PO at 1.58 Å beneath it as cut", "K, with O at 0.13 Å, Cu at 0.29 Å, half a plane of K2F2 at 0.76 Å, O at 1.00 Å and PO at 1.58 Å beneath it as cut"]}, "method": {"name": "r²SCAN on a slab", "program": "dft"}, "notes": ["The cut isn't flat, but goes round some atoms.", "The cut breaks 17.2 K–O (2.77 to 3.26 Å), 3.8 Cu–O (1.90 to 2.02 Å) and 1.9 Zn–O (1.93 Å) bonds per nm², for the two new faces together.", "The slab's two sides end in the same planes, but their atoms may lie differently, so its energy and stress are their means, and any pair of numbers has one for each.", "The slab is bare and stoichiometric. A learned potential (PET-OMat) chose its cut.", "The remaining notes are on the crystal's structure and ground state.", "r²SCAN can choose the wrong magnetic order, or give one to a crystal that really has none."], "caution": "Some of these results are doubtful; see the notes after them.", "values": {"mean_surface_energy_J_per_m2": null, "ionisation_energy_eV": null, "electron_affinity_eV": null}, "structure": {"cell": {"a": 4.885, "b": 14.414, "c": 7.898, "beta": 90.09}, "sites": [["K", "2a", 0, 0, 0], ["K", "2e", 0.0523, 0.25, 0.3642], ["Cu", "2c", 0, 0, 0.5], ["Cu", "4f", 0.4315, 0.637, 0.3555], ["Zn", "2e", 0.5315, 0.25, 0.0475], ["P", "2e", 0.0267, 0.25, 0.8226], ["P", "4f", 0.4977, 0.5669, 0.7045], ["O", "2e", 0.3452, 0.25, 0.8283], ["O", "2e", 0.9197, 0.25, 1.0061], ["O", "4f", 0.064, 0.662, 0.2726], ["O", "4f", 0.1916, 0.5768, 0.6594], ["O", "4f", 0.331, 0.0791, 0.4637], ["O", "4f", 0.4158, 0.1408, 0.1694], ["O", "4f", 0.4405, 0.5285, 0.2184], ["F", "2e", 0.5609, 0.25, 0.5124]], "relaxed_in": "r²SCAN", "starting_structure": "a measured one from the Crystallography Open Database", "slab": {"atoms": 132, "thickness_A": 16.0, "surface_cell": {"a": 4.89, "b": 21.38, "gamma": 90.1}}}, "ground_state": {"method": "r²SCAN", "program": "dft", "energy_above_hull_meV_per_atom": 0, "magnetic_order": "antiferromagnetic"}, "notes_on_the_results": {"notes": ["Those differ slightly, which adds to the error of any difference between the runs, and can by itself fail a check.", "As cut, the slab has an electric field inside, from a polar cut or from charge that passes between its sides, and it wasn't relaxed. Another termination of this face needn't have one. Such a field tilts a slab's levels, and makes its energy depend on its thickness. So its figures are unreliable, and none is given as a value.", "The remaining notes are on the crystal's structure and ground state.", "Without a U, the gap in r²SCAN of a compound with moments on an open d shell can be several times too narrow."], "on_the_method": {"known_error": "None applies, since it gives no value."}}, "run_times": {"this_property": ["The learned potential PET-OMat, first guess at the structure, which DFT may not use (44 atoms): 14 s on 4 vCPUs (Intel Xeon).", "The learned potential PET-OMat, screening and relaxations of candidate slabs, 7 runs: from 8 s (at most 96 atoms) to 17 min (at most 200 atoms, 9 faces) on 16 vCPUs (Intel Xeon), summing to 45 min.", "r²SCAN relaxation in a fixed cell, with its SCF unconverged (132 atoms, 4 k-points, spin-polarised, cell with vacuum, 3 steps): 1.7 h on 16 vCPUs (Intel Xeon).", "r²SCAN relaxation in a fixed cell, out of memory (132 atoms, 4 k-points, spin-polarised, cell with vacuum): 7 s on 32 vCPUs (Intel Xeon).", "r²SCAN relaxation in a fixed cell (132 atoms, 4 k-points, spin-polarised, cell with vacuum, 21 steps): 4.3 h on 16 vCPUs (Intel Xeon).", "r²SCAN single point, 19 runs (spin-polarised): from 52 s (44 atoms, 25 k-points) to 39 min (220 atoms, 8 k-points, cell with vacuum) on 16 vCPUs, summing to 3.3 h.", "r²SCAN single point, 2 runs (132 atoms, spin-polarised, cell with vacuum): 19 min (48 k-points) and 25 min (36 k-points) on 32 vCPUs (Intel Xeon).", "r²SCAN relaxation in a fixed cell (220 atoms, 6 k-points, spin-polarised, cell with vacuum, 8 steps): 6.0 min on 32 vCPUs (AMD EPYC).", "r²SCAN relaxation in a fixed cell, 3 runs (spin-polarised, cell with vacuum): from 4.0 min (44 atoms, 12 k-points, 8 steps) to 22 min (88 atoms, 40 k-points, 7 steps) on 16 vCPUs (Intel Xeon), summing to 31 min.", "r²SCAN single point with band energies, 2 runs (spin-polarised): 36 s (44 atoms, 18 k-points, bands at 1 k-point) and 16 min (220 atoms, 8 k-points, bands at 14 k-points, cell with vacuum) on 16 vCPUs.", "HSE06 single point with band energies (44 atoms, 18 k-points, bands at 4 k-points, spin-polarised): 3.7 min on 32 vCPUs (Intel Xeon).", "HSE06 single point, 2 runs (spin-polarised, cell with vacuum): 11 min (44 atoms, 15 k-points) and 63 min (132 atoms, 4 k-points) on 16 vCPUs (Intel Xeon).", "Together these used 222 vCPU-hours.", "These runs were for 5 cuts of its faces together."]}}